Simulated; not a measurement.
{"formula": "Nb3SiC", "space_group": "Cmcm", "property": "optical response and colour of a metal", "method": {"name": "r²SCAN", "program": "dft", "known_error": "In our tests on 21 metals, its reflectance near 633 nm missed the measured one by 4 percentage points in the median, but by 19 to 28 in copper, TiN and AuAl₂, and in an earlier test by 38 in VN."}, "notes": ["The spectrum is that of independent particles, without local fields or spin–orbit coupling. The free electrons' damping isn't calculated, but taken as 0.1 eV. The transitions between bands are smeared by 0.1 eV, and their lifetimes, which would smooth peaks and dips, are left out.", "A reflectance is a flat surface's at normal incidence, and the colour is that of its mirror reflection in daylight. They and ε are means over polarisations. The film is free-standing and has that mean ε, and the sunlight is AM1.5G. The sphere is far smaller than the wavelength, and a value for a range is a mean over photon energy.", "The lowest plasmon is taken as the first energy at which ε₁ rises through zero with an ε₂ under 2, or under 5 if that zero is sharp. The strongest peak of energy loss can lie far higher. Over 8 eV ε₁ often grazes zero, so the plasmon can be many eV wide, and another zero could have counted. Its energy hasn't been tested against measurement."], "values": {"unscreened_plasma_energy_of_free_electrons_eV": 3.63, "least_unscreened_plasma_energy_over_polarisations_eV": 2.83, "polarisation_of_plasmon_and_onset": "along c", "lowest_plasmon_eV": 20.38, "interband_onset_eV": null, "reflectance_percent": {"450 nm": 50, "550 nm": 53, "633 nm": 55, "650 nm": 55}, "permittivity_at_633_nm": {"ε1": 2.0, "ε2": 24}, "interband_ε2": {"0.5 eV": 59, "0.75 eV": 48, "1 eV": 44, "1.25 eV": 35, "1.5 eV": 29, "2 eV": 23, "3 eV": 14, "5 eV": 10}, "colour_CIELAB": {"L*": 78, "a*": 0, "b*": 3, "C*": 3}, "sunlight_absorbed_by_an_opaque_piece_percent": 42, "daylight_through_a_10_nm_film_percent": 21, "width_of_hyperbolic_range_eV": 0.0, "absorption_of_a_small_sphere_in_water_um2_per_um3": {"400 to 700 nm": 13, "700 to 1350 nm": 4.3}, "mean_interband_ε2_from_800_to_2500_nm": 42}, "structure": {"cell": {"a": 3.336, "b": 10.416, "c": 8.289}, "sites": [["Nb", "4c", 0, 0.0565, 0.25], ["Nb", "8f", 0, 0.364, 0.0545], ["Si", "4c", 0, 0.7454, 0.25], ["C", "4a", 0, 0, 0]], "relaxed_in": "r²SCAN", "starting_structure": "a calculated one, made by putting other elements into a structure from the Materials Project or the Crystallography Open Database and relaxing it with the learned potential PET-OMat"}, "ground_state": {"method": "r²SCAN", "program": "dft", "energy_above_hull_meV_per_atom": 0, "magnetic_order": "none"}, "notes_on_the_results": {"notes": ["The free electrons' plasma energy is 3.63 eV (2.8 along a, 3.2 along b and 4.6 along c). The plasmon is given for light polarised along c, where the crystal conducts best. That polarisation's ε₁ first rises through zero at 1.17 eV, but with an ε₂ of 31 that is too damped to count as a plasmon. The lowest zero that is sharp, or has little loss, is the plasmon at 20.38 eV.", "For light polarised along c, the ε₂ of the transitions between bands is already over 1 at 0.3 eV, the lowest energy that is looked at, so no onset is given. A clear window, in which it stays under 1 just above the plasmon, is looked for only where the plasmon lies under 5 eV.", "At 633 nm, depending on the polarisation, it reflects 57% along a, 54% along b and 53% along c, a contrast of 4 points.", "The absorption of a small sphere of it in water has no strong, clear peak between 0.5 and 5 eV, but rises to 47 μm² per μm³ by 5 eV. The sphere's plasmon needs ε₁ near −3.5 and a small ε₂.", "From 0.36 eV to 1.91 eV, ε₁ is negative for one polarisation and positive for another, and that is the widest of several such stretches. But to count as hyperbolic it has to be larger in size than ε₂ in both, and no such range is 0.05 eV wide. Within that stretch it comes nearest at 0.52 eV, where ε is 0.51 + 73i along a, 21 + 75i along b and −35 + 56i along c."]}, "run_times": {"this_property": ["r²SCAN single point with independent-particle optics (10 atoms, 432 k-points, 75 empty bands): 22 min on 4 vCPUs (AMD EPYC)."]}}